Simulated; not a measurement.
{"formula": "Ca5Ga2Sb6", "space_group": "Pbam", "property": "point defect", "of": {"defect": "Te on Sb's site", "site": ["Sb", "4h", 0.1553, 0.0922, 0.5]}, "method": {"name": "r²SCAN+rVV10 supercell at one k-point, searched from several starting structures in PBEsol, corrected for its size, and set against HSE06's band edges", "program": "VASP 6.6.1, with our DFT code for the band edges and the permittivity, and pydefect 0.10.1 for the correction"}, "notes": ["Only the nearest neighbours are listed, so longer bonds may be left out.", "The remaining notes are on the crystal's structure and ground state.", "The ground state's band edges weren't searched for again with spin–orbit coupling, so its gap with that may be too wide. The ground state's two gaps alone don't show whether spin–orbit coupling has inverted the bands."], "caution": "Some of these results are doubtful; see the notes after them.", "values": {"host_band_gap_eV": 0.37, "stable_charges": [1, 0], "transition_levels": [{"charges": "+1/0", "above_valence_band_eV": 0.36, "below_conduction_band_eV": 0.01, "kind": "shallow donor"}], "formation_energy_with_fermi_level_at_valence_band_top_eV": {"+1": 0.63, "0": 0.99, "-1": 1.42}, "formation_energy_with_fermi_level_in_mid_gap_eV": 0.81, "growth_for_these_energies": {"favours_the_defect": "most", "chemical_potentials_from_elements_at_0_K_eV": {"Te": -1.9, "Sb": -0.34}, "in_equilibrium_with": ["solid GaSb from the Materials Project", "solid CaTe from the Materials Project", "solid CaGaSb from Alexandria"]}}, "structure": {"cell": {"a": 12.056, "b": 13.959, "c": 4.439}, "sites": [["Ca", "2a", 0, 0, 0], ["Ca", "4g", 0.0914, 0.2475, 0], ["Ca", "4g", 0.1726, 0.516, 0], ["Ga", "4h", 0.1704, 0.7113, 0.5], ["Sb", "4g", 0.1624, 0.8219, 0], ["Sb", "4h", 0.0242, 0.4002, 0.5], ["Sb", "4h", 0.1553, 0.0922, 0.5]], "relaxed_in": "r²SCAN+rVV10", "starting_structure": "a calculated one from the Materials Project"}, "ground_state": {"method": "r²SCAN+rVV10", "program": "our DFT code", "energy_above_hull_meV_per_atom": 0, "magnetic_order": "none"}, "notes_on_the_results": {"notes": ["Charges from +1 to −1 were calculated, in a supercell of 78 atoms whose images lie 12.1 Å apart. There, at one mean-value k-point, away from Γ, VASP relaxed 14 defect structures with PBEsol, and then, with r²SCAN+rVV10, the best at each charge that the defect held. A relaxation stops, often at its first step in the second functional, once it is predicted to gain under 4 meV more in the first or 8 meV in the second, and that gain is counted. One that runs out of steps may have up to 50 meV left. The size correction (after Kumagai and Oba) uses a static permittivity of 17 to 21 by axis, from our DFT code's perturbation theory with r²SCAN. That functional gives this crystal a direct gap of only 0.14 eV, so the permittivity is a rough one, from a coarse k-mesh that avoids the points of high symmetry. Of three sites it is on the one that is lowest at a charge of +1, by 0.26 and 0.56 eV in PBEsol. Its other charges were started only there, and on another site its levels may differ.", "Aligned by the mean electrostatic potential, HSE06's valence-band top lies 0.13 eV below r²SCAN+rVV10's, and its conduction-band bottom 0.14 eV above r²SCAN+rVV10's, whose gap is 0.09 eV with the supercell's settings. These values leave out spin–orbit coupling, which narrows the ground state's gap by 0.04 eV. Unless it is said below, a deep level stays put while those edges move, so its depth changes by that edge's shift.", "The level (+1/0) is shallow: no deeper state of its electron was found by a search that began in PBEsol, and a hydrogen-like model with a calculated band mass of 0.3 free-electron masses binds it by roughly 0.012 eV. No negative state was found to be stable in the gap (though the crossing (+1/−1) lies only 0.02 eV inside the conduction band).", "At a charge of +1, it has 1 Ga at 2.85 Å and 6 Ca at 3.25 Å, where Sb had 1 Ga at 2.68 Å and 6 Ca at 3.18 to 3.22 Å.", "At a charge of −1 it or the atoms near it can rearrange, but the best such structure that was found misses being stable by 0.06 eV where it comes nearest: it has 6 Ca at 3.13 to 3.23 Å, where Sb had 1 Ga at 2.68 Å and 6 Ca at 3.18 to 3.22 Å (of which 1 Ga is now 3.88 Å away), and one Ga atom has moved 1.1 Å away from the defect's site.", "The remaining notes are on the crystal's structure and ground state.", "In r²SCAN+rVV10, a gap as narrow as this crystal's is often half the real one, or less."], "on_the_method": {"known_error": "Twenty donors' levels were 0.15 eV from measured ones on average, but the seven deeper than 0.1 eV were 0.4 off and the worst 1.4; formation energies were 0.5 eV off for Schottky and Frenkel pairs, nearly all in halides, and a like calculation of neutral oxygen vacancies was 0.8 eV off."}}, "run_times": {"this_property": ["Our DFT code, r²SCAN single point (26 atoms, 12 k-points): 32 s on 4 vCPUs (AMD EPYC).", "Our DFT code, r²SCAN single point (26 atoms, 81 k-points): 24 s on 16 vCPUs (AMD EPYC).", "Our DFT code, r²SCAN single point with band energies, 4 runs (26 atoms, 40 k-points): from 21 s (bands at 7 k-points) to 43 s (bands at 71 k-points) on 16 vCPUs (AMD EPYC), summing to 1.8 min.", "Our DFT code, HSE06 single point with band energies, 3 runs (26 atoms, 12 k-points): from 6.2 min (bands at 3 k-points) to 8.9 min (bands at 6 k-points) on 32 vCPUs (AMD EPYC), summing to 22 min.", "Our DFT code, r²SCAN single point with band energies (26 atoms, 32 k-points, bands at 4 k-points): 18 s on 16 vCPUs (AMD EPYC).", "Our DFT code, r²SCAN DFPT permittivity and Born charges with their ground state (26 atoms, 12 k-points): 11 min on 16 vCPUs (AMD EPYC).", "Our DFT code, r²SCAN DFPT Γ-point phonons with their ground state (26 atoms, 12 k-points): 43 min on 16 vCPUs (AMD EPYC).", "pydefect, finite-size charge corrections, 13 runs: 2 to 3 s each on 4 vCPUs (AMD EPYC), summing to 31 s.", "Its runs, timed or not, include those on the perfect crystal, and any on an element, but not those behind its hull of competing phases."]}}